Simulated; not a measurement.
{"formula": "NaNO2", "space_group": "Imm2", "property": "relaxed structure and ground state", "method": {"name": "BEEF-vdW", "program": "VASP 6.6.1", "in_general": "The crystal is relaxed with density functional theory in VASP, a plane-wave PAW code, using BEEF-vdW, a nonlocal van der Waals functional that was trained on molecules, solids and surfaces, with spin. DFT starts from a learned potential's guess (PET-MAD or PET-OMat) where that lies near the starting structure, and from the starting structure too where the guess goes far. A few collinear magnetic orders are tried wherever a moment survives, and the relaxation keeps the starting symmetry unless such an order lowers it. All this is at 0 K, for perfectly ordered crystals, without zero-point energy, spin–orbit coupling or a Hubbard U. VASP gives the energies, forces and stresses, and our own optimiser moves the atoms and the cell, with the stress corrected for the finite cutoff."}, "structure": {"cell": {"a": 3.631, "b": 5.495, "c": 5.652}, "sites": [["Na", "2a", 0, 0, 0], ["N", "2a", 0, 0, 0.4637], ["O", "4d", 0, 0.1939, 0.5851]], "relaxed_in": "BEEF-vdW", "starting_structure": "a measured one from the Crystallography Open Database", "before_relaxation": {"space_group": "Imm2", "cell": {"a": 3.502, "b": 5.379, "c": 5.521}, "sites": [["Na", "2a", 0, 0, 0], ["N", "2a", 0, 0, 0.4656], ["O", "4d", 0, 0.1965, 0.5883]]}}, "values": {"volume_Å3_per_atom": 14.1, "density_g_per_cm3": 2.03, "formation_energy_eV_per_atom": -0.905, "band_gap_eV": 2.58, "least_direct_gap_eV": 2.73, "magnetic_order": "none"}, "measured": ["Measured at 30 K: a = 3.502 Å, b = 5.379 Å and c = 5.521 Å (Gohda et al., Acta Crystallographica B, 2000; COD 2101996). The relaxed volume is 8.4% larger. In the measured cell, the relaxed fractional coordinates put every atom within 0.02 Å of its measured place."], "notes_on_the_results": {"notes": ["Relaxed NaNO₂: space group Imm2, 4 atoms in the primitive cell, 14.10 Å³ per atom, 2.03 g/cm³", "Neighbours: Na has 6 O (4 at 2.52 and 2 at 2.58 Å) and 1 N at 2.62 Å [1 more N at 3.03 Å]. N has 2 O at 1.27 Å (114° apart) and 1 Na at 2.62 Å. O has 1 N at 1.27 Å and 3 Na (2 at 2.52 and 1 at 2.58 Å). The shortest Na–Na distance is 3.63 Å.", "Formation energy: −0.905 eV per atom, from bcc Na (space group Im-3m), N₂ molecules and O₂ molecules.", "Magnetism: no moments survive from a start with parallel spins.", "Band gap (BEEF-vdW): 2.58 eV, indirect, from the zone-boundary point k = (0.5, 0.5, 0.5) to a point near k = (0.44, 0, 0). The least direct gap is 2.73 eV, at the zone-boundary point k = (0.5, 0, 0.5). Here k is in the reciprocal axes of the conventional cell."]}, "run_times": {"this_calculation": ["The learned potential PET-MAD, first guess at the structure, which DFT may not use (4 atoms): 13 s on 4 vCPUs (Intel Xeon).", "VASP, BEEF-vdW single point, 2 runs (4 atoms): 15 s (96 k-points, spin-polarised, light settings) and 21 s (384 k-points) on 16 vCPUs (AMD EPYC).", "The learned potential PET-OMat, finite-difference Hessian to precondition DFT's relaxation (4 atoms): 8 s on 4 vCPUs (AMD EPYC).", "VASP, BEEF-vdW relaxation (4 atoms, 96 k-points, 4 steps): 43 s on 16 vCPUs (AMD EPYC).", "VASP, BEEF-vdW single point with band energies (4 atoms, 192 k-points, bands at 236 k-points): 80 s on 16 vCPUs (AMD EPYC).", "Together these used 44 vCPU-minutes."]}}